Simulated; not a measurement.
{"formula": "Cs3Sb2Br9", "space_group": "P-3m1", "property": "the gap and the moments in a hybrid functional", "method": {"name": "a hybrid functional, starting from the crystal as relaxed in r²SCAN+rVV10", "program": "dft", "settings": {"hybrid": "B3LYP"}, "run_in": "B3LYP", "as_run": ["The DFT code calculated the crystal as relaxed in r²SCAN+rVV10, with no atom moved, in B3LYP, which has 20% exact exchange at every range, with parameters fitted to molecules."], "in_general": "Bands and any moments are made self-consistent in the hybrid from the ground state's magnetic order, with atoms held and without spin–orbit coupling. The less a crystal screens, the more exact exchange it needs. In our tests against 125 nonmagnetic solids' measured gaps, HSE06 was mostly nearer where PBE0 gave under 5 eV, which averaged 0.5 too wide. PBE0 was nearer above. Beyond 6.5 eV both fell short. The DFT code gives the levels and the moments, and our own scripts find the band edges among them."}, "notes": ["The DFT code calculated the crystal as relaxed in r²SCAN+rVV10, with no atom moved, in B3LYP, which has 20% exact exchange at every range, with parameters fitted to molecules."], "values": {"band_gap_by_B3LYP_in_eV": 2.85}, "structure": {"cell": {"a": 7.829, "c": 9.668}, "sites": [["Cs", "1a", 0, 0, 0], ["Cs", "2d", "1/3", "2/3", 0.3305], ["Sb", "2d", "1/3", "2/3", 0.8087], ["Br", "3e", 0.5, 0, 0], ["Br", "6i", 0.1676, 0.8324, 0.6602]], "relaxed_in": "r²SCAN+rVV10", "starting_structure": "a measured one from the Crystallography Open Database"}, "notes_on_the_results": {"notes": ["Band gap (B3LYP): 2.85 eV, direct, at Γ. r²SCAN+rVV10's own gap is 2.01 eV, and direct."]}, "run_times": {"this_calculation": ["B3LYP single point with band energies (14 atoms, 18 k-points, bands at 2 k-points): 15 s on 16 vCPUs (AMD EPYC)."]}}